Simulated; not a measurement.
{"formula": "CuAlZrS4", "space_group": "Imma", "property": "band gap under pressure", "method": {"name": "r²SCAN, from cells of slightly less and more volume with the shape and atoms relaxed, at 0 K", "program": "dft", "known_error": "In our tests of r²SCAN on nine mostly stiff crystals without moments, the gap's dE/d ln V was on average 1.0 eV from the measured one and its dE/dP 7 meV per GPa, though a soft crystal's error per GPa can be many times that."}, "notes": ["The remaining notes are on the crystal's structure and ground state.", "r²SCAN puts Cu's and Ag's filled d levels too high, so such a compound's gap is typically 0.6 to 1.1 eV too narrow, and can close."], "structure": {"cell": {"a": 7.148, "b": 7.246, "c": 10.286}, "sites": [["Cu", "4e", 0, 0.25, 0.633], ["Al", "4c", 0.25, 0.25, 0.25], ["Zr", "4a", 0, 0, 0], ["S", "8h", 0, 0.0229, 0.2498], ["S", "8i", 0.2497, 0.25, 0.4929]], "relaxed_in": "r²SCAN", "starting_structure": "a calculated one from the Alexandria database"}, "values": {"gap_slope_with_pressure_meV_per_GPa": -26.2, "gap_slope_with_log_volume_eV": 2.35, "least_direct_gap_slope_with_log_volume_eV": 2.35, "hydrostatic_bulk_modulus_GPa": 89.7}, "ground_state": {"method": "r²SCAN", "program": "dft", "energy_above_hull_meV_per_atom": 46, "band_gap_eV": 0.21, "magnetic_order": "none"}, "notes_on_the_results": {"notes": ["With 1% less and more volume (steps of 0.01 in ln V), and the shape and atoms relaxed, the pressure changes by +0.92 and −0.88 GPa, which is a bulk modulus of 89.7 GPa. Each 1% of volume changes a by 0.30%, b by 0.31% and c by 0.38%.", "The r²SCAN gap changes by −24 meV when squeezed and by +23 meV when stretched, so dE/d ln V is 2.35 eV and dE/dP is −26.2 meV per GPa.", "The gap stays direct, so the least direct gap has nearly the same slope."]}, "run_times": {"this_property": ["r²SCAN relaxation in a fixed cell, 6 runs (14 atoms, 144 k-points): from 8 s (1 step) to 48 s (5 steps) on 16 vCPUs (AMD EPYC), summing to 2.2 min.", "r²SCAN single point with band energies, 3 runs (14 atoms, 108 k-points, bands at 95 k-points): 10 to 12 s each on 16 vCPUs (AMD EPYC), summing to 32 s.", "Together these used 43 vCPU-minutes."]}}